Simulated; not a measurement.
{"formula": "V2O5", "space_group": "Pmmn", "property": "the gap in a hybrid made for molecules, with unscreened exchange at long range", "method": {"name": "a long-range corrected hybrid, starting from the crystal as relaxed in r²SCAN+rVV10", "program": "dft", "settings": {"hybrid": "LC-wPBE"}, "run_in": "LC-ωPBE", "as_run": ["The DFT code calculated the crystal as relaxed in r²SCAN+rVV10, with no atom moved, in LC-ωPBE, which has no exact exchange at short range and 100% at long range, on PBE."], "in_general": "CAM-B3LYP (Yanai et al., 2004) and LC-ωPBE (Vydrov and Scuseria, 2006) lack a crystal's screening. Spin–orbit coupling and zero-point motion are left out. Allowing for those, in our tests CAM-B3LYP's gaps were 1 to 3 eV too wide in semiconductors and main-group oxides, and LC-ωPBE's 4 to 5, reaching 5 and 7 with partly filled d shells. CAM-B3LYP was within about 1 eV in alkali halides and alkaline-earth fluorides. The DFT code gives the levels and the moments. Our own scripts find the band edges, taking levels between the k-mesh's points from a like hybrid of shorter range."}, "notes": ["The DFT code calculated the crystal as relaxed in r²SCAN+rVV10, with no atom moved, in LC-ωPBE, which has no exact exchange at short range and 100% at long range, on PBE."], "structure": {"origin_choice": 2, "cell": {"a": 3.535, "b": 11.564, "c": 4.222}, "sites": [["V", "4e", 0.25, 0.1018, 0.1118], ["O", "2a", 0.25, 0.25, 1.0064], ["O", "4e", 0.25, 0.1032, 0.4852], ["O", "4e", 0.25, 0.5687, 0.9962]], "relaxed_in": "r²SCAN+rVV10", "starting_structure": "a measured one from the Crystallography Open Database"}, "values": {"band_gap_by_LC-ωPBE_in_eV": 8.69}, "notes_on_the_results": {"notes": ["Band gap (LC-ωPBE): 8.69 eV, indirect, from the zone-boundary point k = (0.5, 0, 0.5) to Γ. The least direct gap is 9.14 eV, at the zone-boundary point k = (0, 0, 0.5). r²SCAN+rVV10's own gap is 2.05 eV, and its least direct gap is 2.37 eV. Here k is in the reciprocal axes of the conventional cell."]}, "run_times": {"this_calculation": ["LC-ωPBE single point (14 atoms, 64 k-points): 40 s on 16 vCPUs (Intel Xeon).", "The DFT code, double-range-separated hybrid single point with band energies (14 atoms, 64 k-points, bands at 3 k-points): 87 s on 16 vCPUs (Intel Xeon).", "Together these used 34 vCPU-minutes."]}}